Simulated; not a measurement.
{"formula": "Ge3TeSe2", "space_group": "P3m1", "property": "point defect", "of": {"defect": "F on Se's site", "site": ["Se", "1c", "2/3", "1/3", 0.1246]}, "method": {"name": "r²SCAN+rVV10 supercell at one k-point, searched from several starting structures in PBEsol, corrected for its size, and set against HSE06's band edges", "program": "VASP 6.6.1, with our DFT code for the band edges and the permittivity, and pydefect 0.10.1 for the correction"}, "notes": ["Charges from +1 to −1 were calculated, in a supercell of 54 atoms whose images lie 12.0 Å apart. There, at one mean-value k-point, away from Γ, VASP relaxed twelve defect structures with PBEsol, and then, with r²SCAN+rVV10, the best at each charge that the defect held. A relaxation stops, often at its first step in the second functional, once it is predicted to gain under 4 meV more in the first or 8 meV in the second, and that gain is counted. One that runs out of steps may have up to 50 meV left. The size correction (after Kumagai and Oba) uses a static permittivity of 35 to 99 by axis. Of two sites it is on the one that is lowest at a charge of +1, by 0.25 eV in PBEsol. Its other charges were started only there, and on another site its levels may differ.", "Only the nearest neighbours are listed, so longer bonds may be left out.", "The remaining notes are on the crystal's structure and ground state.", "Without spin–orbit coupling, a narrow gap in r²SCAN+rVV10 of a compound of Sb, Te, Hg or Tl can be too wide as well as too narrow.", "With spin–orbit coupling a gap in r²SCAN+rVV10 is usually too narrow, so it needn't be nearer the real one than the gap without."], "caution": "Some of these results are doubtful; see the notes after them.", "structure": {"cell": {"a": 4.007, "c": 10.456}, "sites": [["Ge", "1a", 0, 0, 0], ["Ge", "1b", "1/3", "2/3", 0.323], ["Ge", "1c", "2/3", "1/3", 0.6801], ["Te", "1a", 0, 0, 0.4702], ["Se", "1b", "1/3", "2/3", 0.8038], ["Se", "1c", "2/3", "1/3", 0.1246]], "relaxed_in": "r²SCAN+rVV10", "starting_structure": "a calculated one from the Open Quantum Materials Database"}, "values": {"host_band_gap_eV": 0.69, "stable_charges": [1, -1], "further_charges_may_be_stable": true, "transition_levels": [{"charges": "+1/-1", "above_valence_band_eV": 0.53, "below_conduction_band_eV": 0.16}], "formation_energy_with_fermi_level_at_valence_band_top_eV": {"+1": 0.97, "0": 1.58, "-1": 2.03}, "formation_energy_with_fermi_level_in_mid_gap_eV": 1.32, "growth_for_these_energies": {"favours_the_defect": "most", "chemical_potentials_from_elements_at_0_K_eV": {"F": -3.33, "Se": -0.48}, "in_equilibrium_with": ["the phases into which the crystal would decompose, in its place", "elemental Ge", "solid GeSe from Alexandria", "solid Ge₃F₈ from the Materials Project"]}, "capture_of_a_carrier": {"charge_before": -1, "captures": "hole", "zero_phonon_line_eV": 0.45, "relaxation_energy_eV": 0.26, "mean_phonon_energy_meV": 13, "huang_rhys_factor": 19.6, "classical_barrier_to_nonradiative_capture_eV": 0.03, "emission_peak_if_radiative_eV": null, "emission_width_at_300_K_eV": null}}, "ground_state": {"method": "r²SCAN+rVV10", "program": "our DFT code", "energy_above_hull_meV_per_atom": 55, "magnetic_order": "none"}, "notes_on_the_results": {"notes": ["Aligned by the mean electrostatic potential, HSE06's valence-band top lies 0.06 eV below r²SCAN+rVV10's, and its conduction-band bottom 0.09 eV above r²SCAN+rVV10's, whose gap is 0.54 eV with the supercell's settings. These values leave out spin–orbit coupling, which narrows the ground state's gap by 0.12 eV. Unless it is said below, a deep level stays put while those edges move, so its depth changes by that edge's shift.", "The level (+1/−1) takes more than one electron at once, but there the charge 0 lies 0.08 eV higher, so near that a negative U isn't shown.", "At a charge of +1, it has 3 Ge at 1.90 to 3.15 Å, where Se had 6 Ge at 2.66 to 3.11 Å (of which 3 Ge are now 3.25 to 3.76 Å away), and lies 0.7 Å off the site. At a charge of −1, it has 4 Ge at 1.89 to 3.21 Å, where Se had 6 Ge at 2.66 to 3.11 Å (of which 2 Ge are now 2.88 to 3.80 Å away), and lies 1.0 Å off the site, and one Ge atom has moved 1.1 Å towards the defect's site.", "These energies put the crystal 55 meV per atom above its competing phases of other formulas, so it is taken as level with them, which narrows the chemical potentials' range or fixes them.", "At a charge of −1 the defect can capture a hole from the valence-band top, which frees 0.45 eV. The atoms then move, by 3.8 amu^½ Å in mass-weighted distance, and give 0.26 eV to phonons, so the emission peaks at 0.19 eV. Of that relaxation, 0.05 eV is the correction for the cell's size, mostly for the ions' polarisation beyond it. The motion and its forces are only those within the cell. By the forces that set off that motion, the phonons' mean energy is 13 meV, and so the Huang–Rhys factor is 20. That makes the band 0.14 eV wide at half its height in the cold, and 0.28 eV at 300 K. The two states' parabolas cross 0.03 eV up, which is the classical barrier to capture without light. Any error in HSE06's gap passes into these energies. This capture is at the level (0/−1), 0.45 eV above the valence-band top and 0.25 eV below the conduction-band bottom. That isn't among the levels above, since the state at a charge of 0 misses being stable by 0.08 eV where it comes nearest. In that state, with one unpaired electron and 37% of the atoms' spin on one Ge, it has 4 Ge at 1.89 to 3.29 Å, where Se had 6 Ge at 2.66 to 3.11 Å (of which 2 Ge are now 2.90 to 3.84 Å away), and lies 0.9 Å off the site, and one Ge atom has moved 1.0 Å towards the defect's site. Stiff modes rule the phonons' mean energy, so the Huang–Rhys factor is a lower bound. By these energies so much of what the capture frees goes to phonons that it would hardly give light, so its peak and width are only for information. In our tests in GaN, this method's emission peaks were 0.15 to 0.9 eV too low.", "F₂ is taken as no richer than at 1000 K and 1 bar, and all else is at 0 K. No growth is in equilibrium with so unstable a crystal. Its own atoms' chemical potentials are on average 0.06 eV higher than those that are used, and one element's may be many times that, which would shift the formation energies, but not the levels."], "on_the_method": {"known_error": "Twenty donors' levels were 0.15 eV from measured ones on average, but the seven deeper than 0.1 eV were 0.4 off and the worst 1.4; formation energies were 0.5 eV off for Schottky and Frenkel pairs, nearly all in halides, and a like calculation of neutral oxygen vacancies was 0.8 eV off."}}, "run_times": {"this_property": ["Our DFT code, r²SCAN single point, 2 runs (6 atoms): 5 s (72 k-points) and 8 s (243 k-points) on 4 vCPUs.", "Our DFT code, r²SCAN single point with band energies (6 atoms, 192 k-points, bands at 124 k-points): 11 s on 16 vCPUs (Intel Xeon).", "Our DFT code, r²SCAN single point with band energies, 2 runs (6 atoms, 192 k-points): 6 s (bands at 15 k-points) and 14 s (bands at 39 k-points) on 4 vCPUs.", "Our DFT code, HSE06 single point with band energies, 2 runs (6 atoms, 144 k-points): 58 s (bands at 1 k-point) and 1.9 min (bands at 5 k-points) on 16 vCPUs.", "Our DFT code, r²SCAN single point with band energies (6 atoms, 144 k-points, bands at 4 k-points): 9 s on 4 vCPUs (Intel Xeon Platinum 8488C).", "Our DFT code, r²SCAN DFPT Γ-point phonons, permittivity and Born charges with their ground state (6 atoms, 243 k-points, 1,125-point k-mesh for the density and further k-points of its own for the field's response): 12 min on 4 vCPUs (Intel Xeon Platinum 8488C).", "pydefect, finite-size charge corrections, 12 runs: 2 to 3 s each on 4 vCPUs, summing to 32 s.", "Its runs, timed or not, include those on the perfect crystal, and any on an element, but not those behind its hull of competing phases."]}}